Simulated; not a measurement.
{"formula": "CoPaTe2", "space_group": "R3m", "property": "magnetic ground state among collinear orders", "method": {"name": "r²SCAN+rVV10", "program": "dft", "known_error": "On compounds of Ce, Yb and the actinides in our tests, it told rightly whether a magnet has a net moment or is an antiferromagnet in 29 of 41, and gave moments to 30 of 43 that have no magnetic order. Its competing phases and elements may have used any of our builds. Put on one zero, their energies agreed within 0.13 meV per atom in nine of ten, but about one magnetic run in fifty ended in another state."}, "notes": ["The moments are spins alone, and a site's is that within a sphere whose radius is about 0.4 of its atom's shortest bond.", "The values with spin–orbit coupling rest on a further run, with no atom moved and the spins started along c. All the others leave it out.", "Few compounds of Pa have been made, so a missing competing phase is likelier than usual.", "A partly filled 5f shell has several states in r²SCAN, and a calculation can end in one that is up to 0.1 eV per atom above the lowest, with another gap and another ranking of the magnetic orders.", "The moments on protactinium are the spins alone, without the orbital moment, which opposes the spin and is usually as large or larger. The real moments on protactinium, and their order, may be quite different, or they may vanish.", "r²SCAN's large moments can open a gap in a chalcogenide or pnictide of Fe, Co or Ni that is really a metal, as FeSe is, though a real gap may also be over twice as wide.", "r²SCAN puts the magnetic metals Cr, Fe and Co too low in energy beside many of their compounds, so this crystal's energy above the hull may be too high."], "caution": "Some of these results are doubtful; see the notes after them.", "values": {"magnetic_order": "ferrimagnetic", "kind_of_order_is_decided_in_this_method": true, "net_moment_μB_per_formula_unit": 0.0, "site_moments_μB": {"Co": 0.69, "Pa": -0.48}, "with_spin_orbit": {"sizes_of_spin_moments_μB": {"Co": 0.57, "Pa": 0.37}}, "without_it_on_the_same_k_points": {"sizes_of_spin_moments_μB": {"Co": 0.69, "Pa": 0.48}}, "list_of_orders": [{"order": "the ground state's order (spins opposed in all of the Co–Pa pairs at 2.65 Å, none of the Co–Co pairs at 4.34 Å, all of the Co–Pa pairs at 6.60 Å and none of the Co–Co pairs at 7.41 Å)", "energy_meV_per_magnetic_atom": 0}, {"order": "spins opposed in all of the Co–Pa pairs at 2.65 Å, none of the Co–Co pairs at 4.34 Å, none of the Co–Pa pairs at 6.60 Å and all of the Co–Co pairs at 7.41 Å", "energy_meV_per_magnetic_atom": 0.2}, {"order": "spins opposed in 2/3 of the Co–Co pairs at 4.34 Å and 2/3 at 7.41 Å (0.3 μB on Co and 0.1 μB on Pa)", "energy_meV_per_magnetic_atom": 5.6}]}, "structure": {"cell": {"a": 4.339, "c": 20.913}, "sites": [["Co", "3a", 0, 0, 0], ["Pa", "3a", 0, 0, 0.3749], ["Te", "3a", 0, 0, 0.1258], ["Te", "3a", 0, 0, 0.6134]], "relaxed_in": "r²SCAN+rVV10", "starting_structure": "a calculated one from the Alexandria database"}, "ground_state": {"method": "r²SCAN+rVV10", "program": "dft", "energy_above_hull_meV_per_atom": 151}, "notes_on_the_results": {"notes": ["By their coarse meshes of k-points, the list's energies can be several meV off.", "Spins are opposed in all of the Co–Pa pairs at 2.65 Å.", "This is the lowest state found from 14 collinear starts. The list's distances and energies, per Co or Pa atom, are from rougher runs with fewer k-points, on the structure relaxed from parallel spins. Some spins of a parallel start turned over by themselves, so there is no relaxed parallel state to compare with. The list leaves out further states, from +5.9 up."]}}